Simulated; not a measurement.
{"formula": "Sc4Sb2AsS", "space_group": "P2/m", "property": "Bader charges", "method": {"name": "r²SCAN, with Bader's analysis of the density", "program": "our DFT code", "known_error": "In our tests on over 100 crystals, our DFT code's and VASP's mean charges of an element differed by 0.01 e in the median, and by about 0.3 e at most, in perchlorates, where our DFT code's match a calculation with all the electrons."}, "notes": ["A Bader charge is not an oxidation state: in a salt it's usually smaller, and in an alloy it also counts how the atoms share the space.", "Our own script averages the atoms' charges, and gives any maximum of the density on a bond between two like atoms of a non-metal or metalloid to those atoms.", "Electrons between the atoms, as in an electride, count as an atom's unless the density has a maximum there.", "The values leave out spin–orbit coupling."], "values": {"mean_charges_e": {"Sc": 1.62, "Sb": -1.56, "As": -1.8, "S": -1.55}, "mean_basin_volumes_Å3": {"Sc": 11.6, "Sb": 36.0, "As": 31.1, "S": 27.7}}, "structure": {"cell": {"a": 6.836, "b": 3.951, "c": 6.942, "beta": 109.17}, "sites": [["Sc", "2m", 0.2434, 0, 0.728], ["Sc", "2n", 0.2573, 0.5, 0.2719], ["Sb", "1a", 0, 0, 0], ["Sb", "1e", 0.5, 0.5, 0], ["As", "1f", 0, 0.5, 0.5], ["S", "1g", 0.5, 0, 0.5]], "relaxed_in": "r²SCAN", "starting_structure": "a calculated one from the Alexandria database"}, "ground_state": {"method": "r²SCAN", "program": "our DFT code", "energy_above_hull_meV_per_atom": 44, "magnetic_order": "none"}, "run_times": {"this_property": ["Our DFT code, r²SCAN single point with Bader charges (8 atoms, 490 k-points): 11 s on 16 vCPUs (AMD EPYC)."]}}